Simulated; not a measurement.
{"formula": "Li2InAsS4", "space_group": "Imma", "property": "refractive index and optical absorption", "method": {"name": "r²SCAN by independent particles, moved to HSE06's gap, without excitons, local fields, phonons or spin–orbit coupling", "program": "dft", "known_error": "In our tests on 54 crystals with direct gaps over 1.2 eV, it missed the refractive index measured below the gap by 3% on average, while Abbe numbers were about a quarter too high, and absorption near the edge was often only half the measured."}, "notes": ["The onsets share the error of HSE06's gap. In our tests on 150 semiconductors to which it gave 1 to 4 eV, HSE06 missed the measured gap by 0.3 eV on average, and was up to about 1 eV too narrow in ionic ones.", "Coordinates of k are in the reciprocal axes of the conventional cell.", "The remaining notes are on the crystal's structure and ground state.", "The gap in r²SCAN is typically 20 to 30% too narrow, by our tests."], "values": {"refractive_index_at_long_wavelengths": 2.98, "electronic_permittivity": 8.86, "refractive_index_at_589_nm": 3.35, "refractive_index_at_589_nm_by_polarisation": {"along a": 3.49, "along b": 3.25, "along c": 3.31}, "birefringence_at_long_wavelengths": 0.136, "birefringence_at_589_nm": 0.235, "abbe_number": null, "onset_of_direct_absorption_at_1_per_μm_eV": 2.66, "onset_above_band_gap_eV": 0.8, "onset_of_direct_absorption_at_10_per_μm_eV": 2.87, "direct_absorption_at_589_nm_per_μm": 0, "efficiency_of_an_ideal_solar_cell_0.5_μm_thick_by_direct_absorption_percent": 6.2}, "structure": {"cell": {"a": 7.42, "b": 7.487, "c": 10.528}, "sites": [["Li", "4a", 0, 0, 0], ["Li", "4c", 0.25, 0.25, 0.25], ["In", "4b", 0, 0, 0.5], ["As", "4d", 0.25, 0.25, 0.75], ["S", "8h", 0, 0.0076, 0.7505], ["S", "8i", 0.2472, 0.25, 0.5036]], "relaxed_in": "r²SCAN", "starting_structure": "a calculated one from the Alexandria database"}, "ground_state": {"method": "r²SCAN", "program": "dft", "energy_above_hull_meV_per_atom": 77, "magnetic_order": "none"}, "notes_on_the_results": {"notes": ["Every transition is moved up by 0.44 eV, which makes the least direct gap 2.59 eV, as in HSE06. The band gap in HSE06 is 1.86 eV, and without phonons nothing is absorbed between the two.", "The transition across r²SCAN's least direct gap, at a point near k = (0, 0.08, 1), is forbidden or nearly so: its Kane energy 2|p|²/m is under 0.01 eV. The first transition at that point whose mean Kane energy is 1 eV or more lies 0.50 eV higher.", "Some polarisation reaches 1 per μm at 2.65 eV, and at 2.82 eV all of them do, a spread of 0.17 eV. By axis, it is first reached at 2.82 eV along a, 2.66 eV along b and 2.65 eV along c.", "Up to 10 eV, the mean ε₂, smoothed by 0.1 eV, has peaks of 8.7 at 3.0 eV, 18 at 4.7 eV, 6.9 at 7.3 eV and 5.3 at 8.9 eV.", "The mean index rises by 0.4600 from 656 to 486 nm, for an Abbe number of 5.1, which doesn't count, since the crystal absorbs at or near those wavelengths.", "Sunlight (AM1.5G) offers 18.0 mA/cm² above the band gap of 1.86 eV, of which a film 500 nm thick on a mirror, with no reflection at its front, absorbs 4.4 by direct transitions. With only the radiative loss of a perfect absorber with that gap, a film's efficiency would be 6.2%. With so indirect a gap a real film also absorbs with a phonon's help, as silicon does, and could be far more efficient."]}, "run_times": {"this_property": ["HSE06 single point with band energies (16 atoms, 4×4×4 k-mesh, bands at 3 k-points): 33 s on 16 vCPUs (Intel Xeon).", "r²SCAN single point with independent-particle optics (16 atoms, 4×4×4 k-mesh, 116 bands, k·p interpolation between the k-points): 50 s on 4 vCPUs (Intel Xeon).", "r²SCAN single point with independent-particle optics (16 atoms, 4×4×4 k-mesh, 1 k-point for the optics, 26 empty bands): 18 s on 4 vCPUs (Intel Xeon).", "Together these used 13 vCPU-minutes."]}}